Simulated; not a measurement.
{"step": "Ru(C6H6)(tmm)* → Ru(CH2C(CH)CH2)(C6H6)* + H*", "covered_by": "CO*, 12 in the cell, or 7.5 a nm²", "abbreviations": {"tmm": "trimethylenemethane, C4H6", "C6H6": "benzene, C6H6"}, "face": "Ru(0001)", "about": "Part of a network of reactions for the thermal atomic layer deposition of Ru on itself. The slab was cut from the crystal at rev-vdW-DF2's lattice (a = 2.711, c = 4.276 Å), and is 6.4 Å thick, with its lowest 50% of atoms held. In rev-vdW-DF2's tests of this slab with Cl, CO and an adatom, a finer k-mesh than the energies' moved an energy of adsorption by up to 0.01 eV (0.5%), a wider cell (where the site was the same) by 0.01 eV (0.6%), and more held layers by 0.07 eV (3.3%), where the percentages are of those energies' mean size.", "method": "Plane-wave PAW DFT in our DFT code. rev-vdW-DF2 made the structures and vibrations, from starts that learned potentials proposed, and r²SCAN+rVV10, optB88-vdW and RPBE are single points on those structures. optB88-vdW is close kin to rev-vdW-DF2, so their agreement shows little. RPBE has no dispersion, so it binds large fragments too weakly, to the slab and to each other. A star marks what is adsorbed. Energies are electronic, with no zero-point energy unless they say so. PET-MAD ran with D3 dispersion. The slab is Ru100, with its lowest 50 atoms held, in a cell of 1.59 nm² by 25 Å, with a dipole correction. Its k-mesh is 2×2 shifted for structures and 3×3 shifted for energies, which are extrapolated from a Gaussian smearing of 0.2 eV. Each energy had a search for lower electronic states. rev-vdW-DF2's also tested for a magnet, and the other methods have spin only where it found one. In a bond or a structure the slab's atoms are marked (s) and the layer's (l), and z is from the slab's highest atom under the layer alone. Atoms count as bonded within 1.22 times the sum of their covalent radii plus 0.1 Å, and hollows of different stacking aren't told apart. Wavenumbers are with the slab held still, so by the reduced mass the stretch of a bond to one of its atoms is too low, by up to about half where that atom is much the lighter. The layer is held still too, so the stretch of a heavy atom's bond to one of its light atoms can be several times too low. The layer's copies are spectators, and whatever the equation names is added to them. Every structure has that same count, which stay whole on the slab but are arranged anew, and its energy is taken against the layer alone, as its own search arranged it, which needn't be the lowest way. What is added can squeeze the spectators into the rest of a small cell, which can cost more than on a wide face at this coverage. Only a metal atom that is added, bare or in a complex, may bond to spectators, and not if one of its ligands is their like. Any other bond to one counts as another species, and so as another step. Whether such a layer would form, or last at a process's temperature, isn't tested here. Each reactant and product is at its lowest found, in a cell of its own with the whole layer. But Ru(C6H6)(tmm)* was sought by landing the free molecule, so a lower form may lie behind a barrier. A path may pass through such a form, and the values still count from the given one.", "the_layer_alone_in_rev-vdW-DF2": {"copies_by_their_bonds": {"C to 1 Ru": 9, "C to 3 Ru": 3}}, "search": "The learned potential PET-MAD began 18 scans and 40 guesses with the bonds half made, tried tops in 112 further arrangements of the spectators, and refined the lowest. DFT tried 3 of its lowest paths, and a lower one may exist. Moves between sites, of the spectators too, are taken to be faster than the step.", "known_errors": ["Against 15 barriers of small molecules on Ru, Rh, Ir and NiAl, derived from measurements (three are those of functionals that match molecular beams, one of them RPBE), the mean absolute error was 0.41 eV (46% of the mean size) in rev-vdW-DF2, 0.50 (55%) in r²SCAN+rVV10, 0.35 (39%) in optB88-vdW and 0.16 (18%) in RPBE. On average rev-vdW-DF2 put the 7 from the gas 0.56 eV (77%) too low, the 5 splittings on the surface 0.29 eV (31%) too low and the 3 recombinations 0.28 eV (22%) too high. In rev-vdW-DF2, 29 differences between them of over 0.2 eV (0.87 on average) were 58% off, and 86% had the right sign. So rev-vdW-DF2 missed our pass mark (0.2 eV and 25%, with differences under 50% off and 85% right in sign). RPBE met it. Trends between faces are barely tested. No measured case had a halogen, a precursor or a large ligand, or was on Mo or a silicide.", "In all 26 whole reactions that were checked against tabulated enthalpies (of metal halides, carbonyls and RuO₄), all four methods put the way from the gaseous precursor to the film too far uphill, by a mean 1.6 to 1.9 eV a molecule (47% to 57% of the mean size). Their spread doesn't show this error, and how it's shared among the steps is unknown.", "That check is of clean faces. Among spectators only two values were checked, water's binding among O on Ru and CO's barrier to burning among O on Rh (with 0.44 of a layer, against the measured 0.5), and the mean absolute error was 0.18 eV (20% of the mean size) in rev-vdW-DF2, 0.33 (37%) in r²SCAN+rVV10, 0.18 (21%) in optB88-vdW and 0.27 (30%) in RPBE. These are too few for a pass.", "A lower arrangement may exist. A fragment that is no step's reactant has seldom had such a start.", "Of 161 random states and tops on covered faces, a search twice as long from another seed found one lower by over 0.1 eV for 29 (18%), by 1.12 eV at most, and only a higher one for 25. It found one for 1 of the 2 that had none.", "In 14 random cases with no spin in the narrower cells, VASP's r²SCAN+rVV10 gave the saddles' heights over their two ends within 0.008 eV of this program's on average (1.0% of their mean size), and 0.04 eV at worst."], "outcome": "The top is a saddle that was converged on DFT's forces, with a negative curvature along its mode. DFT relaxations from its two sides gave the structures before and after it. Those could stop at 0.05 eV/Å, so either may be a shelf and no true minimum.", "top_above_the_reactants_eV": {"covered": {"rev-vdW-DF2": 0.43, "r²SCAN+rVV10": 0.43, "optB88-vdW": 0.42, "RPBE": 0.21, "range": "0.22 eV, 59% of their mean size (0.01 eV without RPBE)"}, "clean": {"rev-vdW-DF2": 0.62, "r²SCAN+rVV10": 0.66, "optB88-vdW": 0.66, "RPBE": 0.4}}, "top_above_the_free_molecule_eV": {"covered": {"rev-vdW-DF2": -1.49, "r²SCAN+rVV10": -1.74, "optB88-vdW": -1.27, "RPBE": 1.46, "range": "3.20 eV, 215% of their mean size (0.47 eV without RPBE)", "signs": "differ, but only by RPBE's"}, "clean": {"rev-vdW-DF2": -1.12, "r²SCAN+rVV10": -1.44, "optB88-vdW": -0.98, "RPBE": 0.59}}, "rise_of_the_top_from_the_clean_face_eV": {"rev-vdW-DF2": -0.38, "r²SCAN+rVV10": -0.3, "optB88-vdW": -0.29, "RPBE": 0.88, "range": "1.26 eV, 272% of their mean size (0.09 eV without RPBE)", "signs": "differ, but only by RPBE's"}, "rates": {"about": "By transition-state theory, at kT/h over the highest in free energy of the top and the two sides, with no tunnelling, diffusion or count of equivalent paths. Where two fragments meet, a constant is per site, and is to be multiplied by both coverages. The adsorbate's atoms vibrate harmonically on a rigid slab, with imaginary modes and those under 50 cm⁻¹ raised to that, which understates the entropy of what is loosely bound. They leave out the layer's own vibrations and the entropy of its arrangements. The products apart have no energy here, so no rise to them is counted.", "°C": [200, 300, 400], "forward": {"rev-vdW-DF2_zero_point_change_to_the_top_eV": -0.18, "rev-vdW-DF2_prefactor_over_the_top_at_300_°C_per_s": "6.1e+12", "log10_rate_constant_per_s": {"rev-vdW-DF2": [10.1, 10.6, 11.0], "r²SCAN+rVV10": [10.1, 10.6, 11.0], "optB88-vdW": [10.2, 10.7, 11.0], "RPBE": [12.5, 12.6, 12.6], "range": [2.4, 2.0, 1.6], "range_without_RPBE": [0.1, 0.1, 0.0]}}, "from_the_gas": {"about": "Of an ideal gas that is trapped at every collision, and then either leaves or takes this step, on 15 sites a nm². It assumes a free way to where the path begins, which may be a ready hole in the layer, so the real chance may be orders of magnitude lower.", "collisions_per_site_and_s_at_10_Pa": [5300.0, 4800.0, 4400.0], "log10_chance_per_collision_if_the_way_in_is_free": {"rev-vdW-DF2": [0.0, 0.0, 0.0], "r²SCAN+rVV10": [0.0, 0.0, 0.0], "optB88-vdW": [0.0, 0.0, 0.0], "RPBE": [-19.0, -16.4, -14.6], "range": [19.0, 16.4, 14.6], "range_without_RPBE": [0.0, 0.0, 0.0]}}}, "in_rev-vdW-DF2": {"apart": {"Ru(C6H6)(tmm)*": "C to 1 Ru (×6)", "H*": "H to 3 Ru"}, "along_the_path": {"before": {"eV_against_the_top_on_the_structures_mesh": -0.2, "parting_C2–H3_Å": 1.19, "bonded": "C to 3 Ru; H to 1 Ru; C to 1 Ru"}, "top": {"eV_against_the_top_on_the_structures_mesh": 0.0, "parting_C2–H3_Å": 1.58, "bonded": "C to 3 Ru; H to 1 Ru; C to 1 Ru"}, "after": {"eV_against_the_top_on_the_structures_mesh": -0.76, "parting_C2–H3_Å": 3.0, "bonded": "C to 3 Ru; H to 3 Ru; C to 1 Ru (×2)"}}, "at_the_top": {"bonds_to_the_slab_Å": {"C2–Ru(s)": [2.09, 2.25, 2.35], "H3–Ru(s)": [1.73], "C5–Ru(s)": [2.43]}, "own_bonds_Å": {"Ru1–C2": 2.38, "Ru1–C5": 2.06, "C2–C5": 1.5, "Ru1–C6": 2.19, "C5–C6": 1.44, "Ru1–C9": 2.19, "C5–C9": 1.45, "Ru1–C12": 2.26, "Ru1–C14": 2.26, "C12–C14": 1.42, "Ru1–C16": 2.29, "C14–C16": 1.42, "Ru1–C18": 2.21, "C16–C18": 1.42, "Ru1–C20": 2.19, "C18–C20": 1.43, "Ru1–C22": 2.2, "C12–C22": 1.42, "C20–C22": 1.43}, "bader_charge_e": 0.3, "bader_charges_e": {"Ru1": 0.71, "C2": -0.41, "C5": -0.13, "C6": -0.12, "C9": -0.21, "C12": -0.07, "C14": -0.07, "C16": -0.07, "C18": -0.06, "C20": -0.08, "C22": -0.06}, "work_function_eV": {"the_layer_alone": 6.45, "with_it": 5.05}, "wavenumbers_cm-1": "762i 43 46 67 73 96 115 151 199 249 293 332 336 350 377 382 410 415 458 518 581 591 596 618 658 749 780 795 832 852 864 868 877 923 936 944 945 954 970 981 995 1000 1003 1076 1130 1134 1136 1243 1273 1314 1355 1365 1376 1421 1424 1442 1480 1489 2668 2737 3052 3095 3104 3111 3121 3128 3132 3138 3145", "to_the_nearest_spectators_Å": ["H7–O(l) 2.25", "H10–O(l) 2.39", "H15–O(l) 2.60"], "structure_Å": "Ru1 0.00 0.00 3.69; C2 0.55 0.77 1.51; H3 -0.90 0.16 1.66; H4 0.53 1.81 1.95; C5 1.46 -0.16 2.24; C6 2.14 0.35 3.40; H7 2.43 1.40 3.42; H8 2.77 -0.34 3.95; C9 0.97 -1.51 2.43; H10 1.59 -2.23 2.97; H11 0.10 -1.92 1.86; C12 -0.85 1.52 5.12; H13 -0.65 2.59 5.13; C14 -1.91 1.01 4.32; H15 -2.53 1.69 3.73; C16 -2.18 -0.38 4.26; H17 -2.99 -0.76 3.64; C18 -1.30 -1.28 4.92; H19 -1.44 -2.36 4.79; C20 -0.22 -0.79 5.71; H21 0.46 -1.48 6.20; C22 0.00 0.62 5.80; H23 0.86 1.00 6.35; Ru(s) -0.71 0.20 -0.06; Ru(s) 2.03 0.21 -0.09; Ru(s) 0.67 2.50 -0.09; O(l) 2.63 3.52 2.69; O(l) 2.10 -4.56 3.00; O(l) -4.69 0.88 2.55"}}, "notes": ["In RPBE the reactant lies above the free molecule at this structure, so barriers and rates from that state mean little there."], "doubts": ["The barrier to getting through the layer from the gas has no estimate here, and may be what limits this step."], "run_times": ["a search for a fragment's layers with the learned potential PET-MAD (162 atoms): 6,387 s on 16 vCPUs (Intel Xeon).", "anneals by molecular dynamics, and relaxations with a learned potential, and not DFT (124 atoms): 108 s on one shared H100.", "relaxations with a learned potential, and not DFT (124 atoms): 2 s on one shared H100.", "rev-vdW-DF2 relaxation of a slab in our DFT code, 4 runs (124 atoms): 232 to 694 s each on 16 vCPUs (AMD EPYC).", "rev-vdW-DF2 single point on a slab in our DFT code, with a search for lower electronic states, 3 runs (124 to 147 atoms): 62 to 3,045 s each on 16 vCPUs (AMD EPYC, Intel Xeon).", "a search for a fragment's poses with the learned potential PET-MAD (123 atoms): 1,322 s on 16 vCPUs (AMD EPYC).", "a search for a step's saddles with the learned potential PET-MAD, 2 runs (123 to 147 atoms): 3,608 to 3,734 s each on 16 vCPUs (AMD EPYC, Intel Xeon).", "a search for a fragment's poses among spectators with the learned potential PET-MAD (147 atoms): 710 s on 16 vCPUs (Intel Xeon).", "rev-vdW-DF2 search for a saddle and its ends in our DFT code, with the learned potential PET-MAD choosing the steps (147 atoms): 2,454 s on 16 vCPUs (AMD EPYC).", "r²SCAN+rVV10 single point on a slab in our DFT code, with a search for lower electronic states, 2 runs (124 to 147 atoms): 342 to 865 s each on 16 vCPUs (AMD EPYC, Intel Xeon).", "optB88-vdW single point on a slab in our DFT code, with a search for lower electronic states, 2 runs (124 to 147 atoms): 107 to 149 s each on 16 vCPUs (AMD EPYC).", "RPBE single point on a slab in our DFT code, with a search for lower electronic states, 2 runs (124 to 147 atoms): 129 to 328 s each on 16 vCPUs (AMD EPYC, Intel Xeon).", "rev-vdW-DF2 force constants of an adsorbate by finite differences in our DFT code, 4 runs (147 atoms): 1,452 to 3,254 s each on 16 vCPUs (AMD EPYC, Intel Xeon)."]}